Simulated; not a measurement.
{"formula": "SrBiO3", "space_group": "R3", "property": "Bader charges", "method": {"name": "r²SCAN, with Bader's analysis of the density", "program": "our DFT code", "known_error": "In our tests on over 100 crystals, our DFT code's and VASP's mean charges of an element differed by 0.01 e in the median, and by about 0.3 e at most, in perchlorates, where our DFT code's match a calculation with all the electrons."}, "notes": ["Sites are numbered by element in the order of the structure's list, and are given only where an element's atoms differ by 0.05 e or more.", "A Bader charge is not an oxidation state: in a salt it's usually smaller, and in an alloy it also counts how the atoms share the space.", "Our own script averages the atoms' charges, and gives any maximum of the density on a bond between two like atoms of a non-metal or metalloid to those atoms.", "The values leave out spin–orbit coupling.", "The remaining notes are on the crystal's structure and ground state.", "The gap in r²SCAN is typically 20 to 30% too narrow, by our tests."], "values": {"mean_charges_e": {"Sr": 1.62, "Bi": 2.22, "O": -1.28}, "charges_of_unlike_sites_e": {"Bi1": 2.54, "Bi2": 1.91}, "mean_basin_volumes_Å3": {"Sr": 17.5, "Bi": 16.4, "O": 16.1}}, "structure": {"cell": {"a": 6.001, "c": 15.801}, "sites": [["Sr", "3a", 0, 0, 0], ["Sr", "3a", 0, 0, 0.2686], ["Bi", "3a", 0, 0, 0.4842], ["Bi", "3a", 0, 0, 0.7834], ["O", "9b", 0.0628, 0.388, 0.066], ["O", "9b", 0.068, 0.7305, 0.55]], "relaxed_in": "r²SCAN", "starting_structure": "a calculated one from the Alexandria database"}, "ground_state": {"method": "r²SCAN", "program": "our DFT code", "energy_above_hull_meV_per_atom": 39, "magnetic_order": "none"}, "notes_on_the_results": {"notes": ["The remaining notes are on the crystal's structure and ground state.", "The crystal lies 39 meV per atom above another structure of this formula, a measured one (COD 1008815) in space group P2_1/c."]}, "run_times": {"this_property": ["Our DFT code, r²SCAN single point with Bader charges (10 atoms, 6×6×6 k-mesh): 17 s on 4 vCPUs (AMD EPYC)."]}}